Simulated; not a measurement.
{"formula": "Hf2IrPd", "space_group": "Fm-3m", "property": "Bader charges", "method": {"name": "r²SCAN, with Bader's analysis of the density", "program": "our DFT code", "known_error": "In our tests on over 100 crystals, our DFT code's and VASP's mean charges of an element differed by 0.01 e in the median, and by about 0.3 e at most, in perchlorates, where our DFT code's match a calculation with all the electrons."}, "notes": ["A Bader charge is not an oxidation state: in a salt it's usually smaller, and in an alloy it also counts how the atoms share the space.", "Our own script averages the atoms' charges, and gives any maximum of the density on a bond between two like atoms of a non-metal or metalloid to those atoms.", "Electrons between the atoms, as in an electride, count as an atom's unless the density has a maximum there.", "The values leave out spin–orbit coupling."], "structure": {"cell": {"a": 6.567}, "sites": [["Hf", "8c", 0.25, 0.25, 0.25], ["Ir", "4a", 0, 0, 0], ["Pd", "4b", 0.5, 0.5, 0.5]], "relaxed_in": "r²SCAN", "starting_structure": "a calculated one from the Materials Project"}, "values": {"mean_charges_e": {"Hf": 1.69, "Ir": -2.19, "Pd": -1.2}, "mean_basin_volumes_Å3": {"Hf": 13.2, "Ir": 24.9, "Pd": 19.6}}, "ground_state": {"method": "r²SCAN", "program": "our DFT code", "energy_above_hull_meV_per_atom": 54, "magnetic_order": "none"}, "notes_on_the_results": {"notes": ["The remaining notes are on the crystal's structure and ground state.", "The crystal lies 54 meV per atom above another structure of this formula, one built by analogy with a form of Hf₂CoPd, in space group C2/m."]}, "run_times": {"this_property": ["Our DFT code, r²SCAN single point with Bader charges (4 atoms, 14×14×14 k-mesh): 16 s on 4 vCPUs (Intel Xeon)."]}}